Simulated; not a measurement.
{"formula": "Sc2O2S", "space_group": "P6_3/mmc", "property": "point defect", "of": {"defect": "F on S's site"}, "method": {"name": "HSE06 supercell at one k-point, with the atoms held where r²SCAN left them after a search in PBEsol, and corrected for its size", "program": "VASP 6.6.1, with our DFT code for the band gap and the permittivities, and pydefect 0.10.1 for the correction", "known_error": "Twenty donors' levels were 0.13 eV from measured ones on average, but the eight deeper than 0.1 eV were 0.3 off and the worst 1.2."}, "notes": ["Charges from +1 to −1 were calculated, in a supercell of 90 atoms whose images lie 10.6 Å apart. There, at one mean-value k-point, away from Γ, VASP relaxed eleven defect structures with PBEsol, and then, with r²SCAN, the best at each charge that the defect held. A relaxation stops, often at its first step in the second functional, once it is predicted to gain under 4 meV more in the first or 8 meV in the second, and that gain is counted. One that runs out of steps may have up to 50 meV left. The size correction (after Kumagai and Oba) uses a static permittivity of 15.2 to 19.6 by axis.", "Only the nearest neighbours are listed, so longer bonds may be left out.", "The remaining notes are on the crystal's structure and ground state.", "The gap in r²SCAN is typically 20 to 30% too narrow, by our tests."], "caution": "Some of these results are doubtful; see the notes after them.", "structure": {"cell": {"a": 3.528, "c": 12.543}, "sites": [["Sc", "4f", "1/3", "2/3", 0.1065], ["O", "4f", "1/3", "2/3", 0.5652], ["S", "2b", 0, 0, 0.25]], "relaxed_in": "r²SCAN", "starting_structure": "a measured one from the Crystallography Open Database"}, "values": {"host_band_gap_eV": 3.18, "stable_charges": [1, 0], "further_charges_may_be_stable": true, "transition_levels": [{"charges": "+1/0", "above_valence_band_eV": null, "below_conduction_band_eV": null}]}, "ground_state": {"method": "r²SCAN", "program": "our DFT code", "energy_above_hull_meV_per_atom": 0, "magnetic_order": "none"}, "notes_on_the_results": {"notes": ["VASP then ran HSE06 on two of the defect's structures and on the perfect cell, with the atoms held. Those are the states that were stable in r²SCAN or might become so, and the hybrid hasn't tested any other charge. The valence-band top is the perfect cell's highest level, moved by r²SCAN's step from its k-point to the true top, and the gap of 3.2 eV is HSE06's by our DFT code.", "As the Fermi level rises through the gap, the defect's charge goes from +1 to 0. (+1/0) isn't settled: at a charge of 0, the search for a trapped electron found only one that has at most a quarter of its orbital on any one atom, and whose depth this method can't give. It isn't known whether the defect can turn negative.", "Counting from the valence-band top, the study from r²SCAN's energies, in the same gap, has (+1/0) not settled.", "At a charge of +1, it has 3 Sc at 2.34 Å and 3 O at 2.67 Å, where S had 6 Sc at 2.72 Å and 6 O at 3.09 Å (of which 3 Sc are now 3.26 Å away and 3 O are now 3.48 Å away), and lies 0.6 Å off the site.", "In HSE06 some of the charge is in a band at a charge of 0, so that state is left out.", "At a charge of −1 the extra electrons spread widely from each of the search's usual starting structures that settled in PBEsol, whose conduction band lies too low. So four distorted starting structures were relaxed again at a k-point where that band lies 0.45 eV higher. None gave a settled structure with those electrons localised in the gap. A DX centre isn't ruled out.", "These further numbers aren't settled. A state at a charge of 0 isn't counted, since some of the charge is in a band. If it is counted, then by HSE06's own states, at +1 and 0, (+1/0) lies 0.00 eV inside the conduction band. The energy of an electron in a wide orbital depends on the cell. At its one k-point, the perfect crystal's lowest empty level lies 0.31 eV above the conduction-band bottom, and the electron gains up to 0.11 eV by exchange with itself.", "HSE06 often makes so wide a gap too narrow, by a few tenths of an eV or, in the widest, by over 2 eV, so levels may lie further from one edge or both than is given, and one just inside the true gap may be missed."]}, "run_times": {"this_property": ["Our DFT code, r²SCAN single point (10 atoms, 98 k-points): 7 s on 4 vCPUs (AMD EPYC).", "Our DFT code, HSE06 single point with band energies (10 atoms, 98 k-points, bands at 1 k-point): 37 s on 16 vCPUs (AMD EPYC).", "Our DFT code, r²SCAN single point with band energies (10 atoms, 192 k-points, bands at 4 k-points): 7 s on 4 vCPUs (AMD EPYC).", "Our DFT code, r²SCAN DFPT Γ-point phonons, permittivity and Born charges with their ground state (10 atoms, 98 k-points, further k-points of its own for the field's response): 21 s on 16 vCPUs (AMD EPYC).", "pydefect, finite-size charge corrections, 17 runs: 2 to 3 s each on 4 vCPUs, summing to 39 s.", "Its runs, timed or not, include those on the perfect crystal, and the semilocal search for the defect's structures."]}}